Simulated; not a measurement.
{"step": "CCHCHCHO* → CHCHCHC* + O*", "face": "Pt(111)", "about": "Part of a network of reactions for the thermal atomic layer deposition of Pt on itself. The slab was cut from the crystal at rev-vdW-DF2's lattice (a = 3.954 Å), and is 6.8 Å thick, with its lowest 50% of atoms held. In rev-vdW-DF2's tests of this slab with Cl, CO and an adatom, a finer k-mesh than the energies' moved an energy of adsorption by up to 0.02 eV (1.5%), a wider cell (where the site was the same) by 0.03 eV (1.7%), and more held layers by 0.04 eV (2.7%), where the percentages are of those energies' mean size.", "method": "Plane-wave PAW DFT in our DFT code. rev-vdW-DF2 made the structures and vibrations, from starts that learned potentials proposed, and r²SCAN+rVV10, optB88-vdW and RPBE are single points on those structures. optB88-vdW is close kin to rev-vdW-DF2, so their agreement shows little, and RPBE has no dispersion, so it binds large fragments too weakly. A star marks what is adsorbed. Each fragment is alone in its cell on a clean face, where a film that grows is crowded and rough. Energies are electronic, with no zero-point energy unless they say so. The slab is Pt76, with its lowest 38 atoms held, in a cell of 1.29 nm² by 25 Å, with a dipole correction. Its k-mesh is 2×2 shifted for structures and 3×3 shifted for energies, which are extrapolated from a Gaussian smearing of 0.2 eV. Each energy had a search for lower electronic states. rev-vdW-DF2's also tested for a magnet, and the other methods have spin only where it found one. Wavenumbers are with the slab held still, so by the reduced mass the stretch of a bond to one of its atoms is too low, by up to about half where that atom is much the lighter. Reactants and products are each at their lowest found, and apart, from runs that aren't among those timed here. Atoms count as bonded within 1.22 times the sum of their covalent radii plus 0.1 Å, and hollows of different stacking aren't told apart.", "search": "The learned potential PET-MAD began 18 scans and 40 guesses with the bonds half made, and refined the lowest, which it also tried at 24 other places. Another learned potential climbed from 32 copies of the lowest tops. DFT tried 3 of the lowest paths, and a lower one may exist. Moves between sites and conformers are taken to be faster than the step. One calculator jumped between all these structures, which is the likely cause of any warning on its trajectory's energy.", "known_errors": ["Against 15 barriers of small molecules on Ru, Rh, Ir and NiAl, derived from measurements (three are those of functionals that match molecular beams, one of them RPBE), the mean absolute error was 0.41 eV (46% of the mean size) in rev-vdW-DF2, 0.50 (55%) in r²SCAN+rVV10, 0.35 (39%) in optB88-vdW and 0.16 (18%) in RPBE. On average rev-vdW-DF2 put the 7 from the gas 0.56 eV (77%) too low, the 5 splittings on the surface 0.29 eV (31%) too low and the 3 recombinations 0.28 eV (22%) too high. In rev-vdW-DF2, 29 differences between them of over 0.2 eV (0.87 on average) were 58% off, and 86% had the right sign. So rev-vdW-DF2 missed our pass mark (0.2 eV and 25%, with differences under 50% off and 85% right in sign). RPBE met it. Trends between faces are barely tested. No measured case had a halogen, a precursor or a large ligand, or was on Mo or a silicide.", "A random 162 steps were searched again on PET-MAD alone, about three times as hard and from another seed. In rev-vdW-DF2 its top was over 0.1 eV lower (about 14% of a typical barrier) in 24, and that much higher in 11. Only 10 of the lower ones were converged saddles that lead to the products, and those were at most 0.5 eV lower.", "As a test of the program alone, VASP made r²SCAN+rVV10 single points on the same structures for 1099 steps of smaller fragments without spin. Its barriers differed from our DFT code's by a mean 0.004 eV (0.6% of their mean size), and by at most 0.03."], "outcome": "The top is a saddle that was converged on DFT's forces, with a negative curvature along its mode. DFT relaxations from its two sides gave the structures before and after it. Those could stop at 0.05 eV/Å, so either may be a shelf and no true minimum.", "top_above_the_reactants_eV": {"rev-vdW-DF2": 1.57, "r²SCAN+rVV10": 1.66, "optB88-vdW": 1.55, "RPBE": 1.62, "range": "0.11 eV, 7% of their mean size (0.11 eV without RPBE)"}, "reaction_energy_eV": {"rev-vdW-DF2": 0.49, "r²SCAN+rVV10": 0.41, "optB88-vdW": 0.47, "RPBE": 0.51, "range": "0.10 eV, 21% of their mean size (0.08 eV without RPBE)", "signs": "agree"}, "rates": {"about": "By transition-state theory, at kT/h over the highest in free energy of the top and the two sides, with no tunnelling, diffusion or count of equivalent paths. Where two fragments meet, a constant is per site, and is to be multiplied by both coverages. The adsorbate's atoms vibrate harmonically on a rigid slab, with imaginary modes and those under 50 cm⁻¹ raised to that, which understates the entropy of what is loosely bound.", "°C": [200, 300, 400], "forward": {"rev-vdW-DF2_zero_point_change_to_the_top_eV": -0.05, "rev-vdW-DF2_prefactor_over_the_top_at_300_°C_per_s": "4.8e+12", "log10_rate_constant_per_s": {"rev-vdW-DF2": [-3.5, -0.6, 1.4], "r²SCAN+rVV10": [-4.5, -1.4, 0.7], "optB88-vdW": [-3.3, -0.4, 1.6], "RPBE": [-4.1, -1.1, 1.0], "range": [1.2, 1.0, 0.9], "range_without_RPBE": [1.2, 1.0, 0.9]}}, "backward": {"rev-vdW-DF2_zero_point_change_to_the_top_eV": -0.03, "rev-vdW-DF2_prefactor_over_the_top_at_300_°C_per_s": "7.5e+12", "log10_rate_constant_per_s": {"rev-vdW-DF2": [1.7, 3.6, 5.0], "r²SCAN+rVV10": [-0.2, 2.1, 3.7], "optB88-vdW": [1.6, 3.6, 5.0], "RPBE": [1.3, 3.4, 4.8], "range": [1.9, 1.5, 1.3], "range_without_RPBE": [1.9, 1.5, 1.3]}}}, "in_rev-vdW-DF2": {"apart": {"CCHCHCHO*": "C to 3 Pt; C to 1 Pt (×2); O to 1 Pt", "CHCHCHC*": "C to 3 Pt; C to 1 Pt (×2)", "O*": "O to 3 Pt"}, "along_the_path": {"before": {"eV_against_the_top_on_the_structures_mesh": -1.45, "parting_C6–O8_Å": 1.34, "bonded": "C to 3 Pt; C to 1 Pt (×3); O to 2 Pt"}, "top": {"eV_against_the_top_on_the_structures_mesh": 0.0, "parting_C6–O8_Å": 2.26, "bonded": "C to 3 Pt; C to 1 Pt (×2); O to 2 Pt"}, "after": {"eV_against_the_top_on_the_structures_mesh": -0.37, "parting_C6–O8_Å": 3.44, "bonded": "C to 3 Pt; C to 1 Pt (×2); O to 3 Pt"}}, "at_the_top": {"bonds_to_the_slab_Å": {"C1–Pt(s)": [1.97, 1.99, 2.06], "C2–Pt(s)": [2.34], "C6–Pt(s)": [1.97], "O8–Pt(s)": [1.97, 2.06]}, "own_bonds_Å": {"C1–C2": 1.43, "C2–H3": 1.09, "C2–C4": 1.43, "C4–H5": 1.1, "C4–C6": 1.39, "C6–H7": 1.09}, "bader_charge_e": -0.7, "bader_charges_e": {"C1": -0.23, "C2": -0.02, "H3": 0.08, "C4": 0.01, "H5": 0.06, "C6": -0.02, "H7": 0.08, "O8": -0.66}, "work_function_eV": {"clean": 5.95, "with_it": 5.34}, "d_band_centre_of_the_bonded_atoms_when_clean_eV": -2.18, "largest_move_of_a_slab_atom_Å": 0.22, "wavenumbers_cm-1": "256i 138 195 224 300 353 378 436 479 508 599 687 759 853 890 985 1116 1164 1215 1352 1408 3024 3046 3052", "structure_Å": "C1 0.00 0.00 1.09; C2 -0.64 0.62 2.21; H3 -0.02 1.27 2.84; C4 -1.89 0.18 2.74; H5 -2.06 0.37 3.80; C6 -2.90 -0.47 2.04; H7 -3.71 -0.93 2.61; O8 -1.88 -2.43 1.55; Pt(s) -0.59 -1.64 0.14; Pt(s) -1.02 1.46 0.06; Pt(s) 1.71 0.19 0.13; Pt(s) -3.25 -0.28 0.11; Pt(s) -2.90 -3.29 0.09"}}, "run_times": ["a search for a fragment's poses with the learned potential PET-MAD (84 atoms): 684 s on 16 vCPUs (Intel Xeon).", "a search for a step's saddles with the learned potential PET-MAD (84 atoms): 1,820 s on 16 vCPUs (Intel Xeon).", "rev-vdW-DF2 search for a saddle and its ends in our DFT code, with the learned potential PET-MAD choosing the steps (84 atoms): 1,372 s on 16 vCPUs (AMD EPYC).", "rev-vdW-DF2 relaxation of a slab in our DFT code (76 atoms): 85 s on 16 vCPUs (Intel Xeon).", "rev-vdW-DF2 single point on a slab in our DFT code, with a search for lower electronic states, 3 runs (76 to 84 atoms): 26 to 989 s each on 16 vCPUs (AMD EPYC, Intel Xeon).", "r²SCAN+rVV10 single point on a slab in our DFT code, with a search for lower electronic states, 2 runs (76 to 84 atoms): 201 to 329 s each on 16 vCPUs (AMD EPYC, Intel Xeon).", "optB88-vdW single point on a slab in our DFT code, with a search for lower electronic states, 2 runs (76 to 84 atoms): 106 to 112 s each on 16 vCPUs (AMD EPYC, Intel Xeon).", "RPBE single point on a slab in our DFT code, with a search for lower electronic states, 2 runs (76 to 84 atoms): 72 to 88 s each on 16 vCPUs (AMD EPYC, Intel Xeon).", "searches for saddles and their ends with a learned potential, and not DFT (84 atoms): 24 s on one shared H100.", "rev-vdW-DF2 force constants of an adsorbate by finite differences in our DFT code, 2 runs (84 atoms): 761 to 766 s each on 16 vCPUs (AMD EPYC)."]}